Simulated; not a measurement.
{"formula": "MnAl2I6Cl2", "space_group": "C2/m", "property": "band gap", "method": {"name": "HSE06, without phonons or spin–orbit coupling, but for the values that name the coupling", "program": "dft", "known_error": "We have no test on such magnets, and in our tests on 44 magnetic insulators of 3d metals HSE06 missed the measured gap by 0.7 eV on average."}, "notes": ["Whether the gap is direct is judged in the zone of the magnetic cell, which is twice as large as the crystal's primitive cell and folds its bands.", "Excitations within a partly filled d shell can absorb light far below this gap.", "That is with the moments along c, and is only an estimate, since a magnet's band edges may be other states in the two methods.", "The remaining notes are on the crystal's structure and ground state.", "r²SCAN+U+rVV10 can choose the wrong magnetic order, or give one to a crystal that really has none."], "caution": "The crystal's structure or ground state is in some doubt; see the notes after the results.", "structure": {"cell": {"a": 12.982, "b": 9.846, "c": 6.328, "beta": 96.54}, "sites": [["Mn", "2a", 0, 0, 0], ["Al", "4i", 0.1957, 0, 0.6266], ["I", "4i", 0.3863, 0, 0.7344], ["I", "8j", 0.1053, 0.2047, 0.7761], ["Cl", "4i", 0.1684, 0, 0.2807]], "relaxed_in": "r²SCAN+U+rVV10 (U = 1.7 eV on Mn)", "starting_structure": "a calculated one from the Open Quantum Materials Database"}, "values": {"band_gap_eV": 3.9, "gap_type": "indirect", "least_direct_gap_eV": 3.96, "band_gap_with_spin_orbit_eV": 3.82, "sizes_of_the_largest_moments_within_atomic_spheres_μB": {"Mn": 4.54}}, "ground_state": {"method": "r²SCAN+U+rVV10", "program": "dft", "energy_above_hull_meV_per_atom": 18, "band_gap_eV": 3.33, "band_gap_with_spin_orbit_eV": 3.24, "magnetic_order": "antiferromagnetic", "kind_of_order_is_decided_in_this_method": false}, "notes_on_the_results": {"notes": ["The gap with spin–orbit coupling is HSE06's, less the 0.08 eV that the coupling takes from the gap in r²SCAN+U+rVV10 on this structure.", "The remaining notes are on the crystal's structure and ground state.", "The magnetic order is undecided, since the lowest states are too close to rank with confidence.", "The gap depends on the order: in r²SCAN+U+rVV10 and on the same k-points, another state, with a net moment of 5.0 μB per formula unit, has a gap that is 0.07 eV narrower."]}, "run_times": {"this_property": ["HSE06 single point (22 atoms, 2×2×2 k-mesh, spin-polarised): 32 s on 32 vCPUs (Intel Xeon)."]}}